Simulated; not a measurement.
{"formula": "Li2V2F7", "space_group": "P-1", "property": "magnetic ordering temperature, exchange couplings and magnons", "method": {"name": "r²SCAN+U (U = 1 eV on V) fit to collinear orders' energies, with a classical Monte Carlo", "program": "The DFT code and UppASD 6.0.2", "known_error": "On oxides and fluorides with a U it was mostly too low, and came within a quarter of the measured ordering temperature for 7 of 9 in our first test but only 1 of 11 in a second, where it gave 0.1 to 2 times the measured one, and it was far too high for a ferromagnetic iodide."}, "notes": ["These values belong to the calculated collinear order, which may well not be the real one, and another order would have others.", "The couplings are from the energies of collinear orders, with the relaxed crystal held. 25 runs were made, in cells of up to 44 atoms. The k-meshes have 36 to 72 points.", "The model leaves out anisotropy, which can hold a collinear order against a small gain.", "The Curie–Weiss temperature is much rougher than an ordering temperature, and can have the wrong sign where couplings compete.", "A coupling's neighbours are the number of such pairs that an atom of its first site has, on average.", "With the same couplings, quantum spins S would have mean-field and Curie–Weiss temperatures (S + 1)/S times as large as these classical ones.", "With a U the couplings and magnons may still be too strong. Classical spins order too low, which can hide that in the temperature.", "An element's sites are numbered as they come in the structure.", "The remaining notes are on the crystal's structure and ground state.", "In our tests on five chlorides and bromides, the gap in r²SCAN with a U was up to 1.5 eV too narrow. We have tested no fluoride, whose gap may be several eV too narrow.", "r²SCAN+U can choose the wrong magnetic order, or give one to a crystal that really has none."], "caution": "Some of these results are doubtful; see the notes after them.", "values": {"neel_temperature_K": null, "mean_field_temperature_K": null, "curie_weiss_temperature_K": 53, "model_keeps_the_order": false, "magnon_bandwidth_meV": null, "mean_spins_with_what_they_induce_μB": {"V1": 2.5, "V2": 2.5}, "chief_couplings": [{"pair": "V1–V1", "distance_Å": 3.08, "neighbours": 1, "spins": "opposed", "J_meV": -11.3}, {"pair": "V1–V1", "distance_Å": 4.95, "neighbours": 1, "spins": "opposed", "J_meV": -5.3}, {"pair": "V1–V1", "distance_Å": 5.29, "neighbours": 2, "spins": "parallel", "J_meV": -0.8}, {"pair": "V1–V1", "distance_Å": 5.7, "neighbours": 1, "spins": "opposed", "J_meV": -5.0}, {"pair": "V1–V2", "distance_Å": 3.1, "neighbours": 1, "spins": "opposed", "J_meV": 5.4}, {"pair": "V1–V2", "distance_Å": 3.1, "neighbours": 1, "spins": "opposed", "J_meV": 0.5}, {"pair": "V1–V2", "distance_Å": 4.04, "neighbours": 1, "spins": "parallel", "J_meV": 16.8}, {"pair": "V1–V2", "distance_Å": 5.41, "neighbours": 1, "spins": "parallel", "J_meV": 3.4}, {"pair": "V2–V2", "distance_Å": 4.87, "neighbours": 1, "spins": "opposed", "J_meV": -2.2}, {"pair": "V2–V2", "distance_Å": 5.19, "neighbours": 1, "spins": "opposed", "J_meV": 3.3}, {"pair": "V2–V2", "distance_Å": 5.22, "neighbours": 1, "spins": "opposed", "J_meV": -7.0}, {"pair": "V2–V2", "distance_Å": 5.77, "neighbours": 1, "spins": "opposed", "J_meV": 4.4}]}, "structure": {"cell": {"a": 5.291, "b": 6.726, "c": 8.395, "alpha": 71.53, "beta": 76.06, "gamma": 84.45}, "sites": [["Li", "2i", 0.129, 0.0267, 0.25], ["Li", "2i", 0.3332, 0.7613, 0.9016], ["V", "2i", 0.1828, 0.4892, 0.3295], ["V", "2i", 0.2909, 0.283, 0.8156], ["F", "2i", 0.0641, 0.2185, 0.3648], ["F", "2i", 0.0879, 0.6194, 0.102], ["F", "2i", 0.1685, 0.0146, 0.8201], ["F", "2i", 0.1984, 0.4089, 0.5804], ["F", "2i", 0.3287, 0.7717, 0.2922], ["F", "2i", 0.362, 0.1844, 0.0452], ["F", "2i", 0.4403, 0.5654, 0.7789]], "relaxed_in": "r²SCAN+U (U = 1 eV on V)", "starting_structure": "a calculated one from the Materials Project"}, "ground_state": {"method": "r²SCAN+U", "program": "dft", "energy_above_hull_meV_per_atom": 72, "magnetic_order": "antiferromagnetic", "kind_of_order_is_decided_in_this_method": false}, "notes_on_the_results": {"notes": ["Some of its fitted couplings may be false, so none of these values can be relied on.", "They are fitted to E = −Σ J e·e over pairs of unit vectors, so a positive J favours parallel spins. There are 16 couplings, out to 5.8 Å, which take in those of longer bonds. Of the couplings, 4 are too small to tell from none, and taken as none. The fit misses the energies by 0.43 meV per spin, where those energies span 33 meV per spin. So large a misfit could hide weak couplings that matter, so the results are rough.", "All of one atom's couplings add up to: V1 +34.3, V2 +15.9 meV. In such a sum each counts as positive where it favours this order. In the model, parallel spins lie 5.7 meV per spin above this order, with the structure held.", "Cooled in UppASD, the model ends in a spiral or canted state, 2.4 meV per spin below this order. That gain is 16.1% of the cooled state's energy. In that state the V2–V2 pairs at 5.19 Å that are opposed in this order have a mean cosine of +0.60, and the V2–V2 pairs at 5.77 Å that are opposed in this order have a mean cosine of +0.94.", "In a classical Monte Carlo (UppASD) the cooled state orders at 42 K, against 116 K in mean field. Since that state isn't the collinear order that was calculated, neither of its temperatures is given as a value.", "The fit has strong couplings of opposite signs at about 5.2 Å. They may stand in for a longer bond that it lacks, in which case its ordering temperature and magnons may be far off.", "The remaining notes are on the crystal's structure and ground state.", "The magnetic order is undecided, since the lowest states are too close to rank with confidence."]}, "run_times": {"this_property": ["r²SCAN+U single point, 25 runs (spin-polarised): from 17 s (22 atoms, 72 k-points) to 2.5 min (44 atoms, 48 k-points) on 16 vCPUs (Intel Xeon), summing to 19 min.", "UppASD, classical Heisenberg Monte Carlo temperature scan with the model's ground state (4 spins and 17 couplings per cell, supercells of some thousands of spins): 24 s on 16 vCPUs (AMD EPYC).", "Together these used 5.2 vCPU-hours."]}}